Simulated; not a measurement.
{"formula": "CaNiSi", "space_group": "P2_13", "property": "band gap", "method": {"name": "HSE06, without phonons or spin–orbit coupling", "program": "dft", "known_error": "In our tests HSE06 closed several narrow gaps, of up to 0.3 eV, and an optical one of 0.75 eV. A zero can also be false where the real crystal has a lower symmetry."}, "values": {"band_gap_eV": 0.0}, "structure": {"cell": {"a": 6.099}, "sites": [["Ca", "4a", 0.114, 0.114, 0.114], ["Ni", "4a", 0.8371, 0.8371, 0.8371], ["Si", "4a", 0.4093, 0.4093, 0.4093]], "relaxed_in": "r²SCAN", "starting_structure": "a calculated one from the Alexandria database"}, "ground_state": {"method": "r²SCAN", "program": "dft", "energy_above_hull_meV_per_atom": 13, "band_gap_eV": 0.0, "magnetic_order": "none"}, "notes_on_the_results": {"notes": ["The remaining notes are on the crystal's structure and ground state.", "The crystal lies 13 meV per atom above another structure of this formula, one built by analogy with a form of CaPdSi, in space group P2_1/c."]}, "run_times": {"this_property": ["HSE06 single point with band energies (12 atoms, 5×5×5 k-mesh, bands at 5 k-points): 63 s on 16 vCPUs (AMD EPYC)."]}}